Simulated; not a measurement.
{"fragment": "SiBr", "formula": "SiBr", "face": "C49-TiSi₂(021)", "about": "Part of a network of reactions for the thermal atomic layer deposition of TiSi2 on itself. The slab was cut from the crystal at rev-vdW-DF2's lattice (a = 3.537, b = 13.585, c = 3.572 Å), and is 8.6 Å thick, with its lowest 56% of atoms held and Si outermost. In rev-vdW-DF2 it had the lowest surface energy, by only 0.1%, of 34 endings of 9 low-index faces that aren't polar, each in its smallest cell, at chemical potentials midway between those of the film's equilibria with its two neighbouring solids. In rev-vdW-DF2's tests of this slab with Cl, CO and an adatom, a finer k-mesh than the energies' moved an energy of adsorption by up to 0.010 eV (0.7%), a wider cell (where the site was the same) by 0.01 eV (0.8%), and more held layers by 0.04 eV (3.3%), where the percentages are of those energies' mean size. By rev-vdW-DF2's static energies this ending would take up more Si even at the film's Si-poor limit, so a lone fragment here binds to a face that would probably be partly covered. The solid TiSi2 of a cycle's reactions is the usual form, against which this one's static energy is -0.015 eV an atom in rev-vdW-DF2. The film is taken to be this form of the crystal, though it may grow in another, or be amorphous.", "method": "Plane-wave PAW DFT. rev-vdW-DF2 made the structures and vibrations, from starts that learned potentials proposed, and r²SCAN+rVV10, optB88-vdW and RPBE are single points on those structures. optB88-vdW is close kin to rev-vdW-DF2, so their agreement shows little, and RPBE has no dispersion, so it binds large fragments too weakly. A star marks what is adsorbed. Each fragment is alone in its cell on a clean face, where a film that grows is crowded and rough. Energies are electronic, with no zero-point energy unless they say so. The slab is Ti30Si60, with its lowest 50 atoms held, in a cell of 1.36 nm² by 25 Å, with a dipole correction. Its k-mesh is 2×2 shifted for structures and 3×3 for energies, which are extrapolated from a Gaussian smearing of 0.2 eV. Each energy had a search for lower electronic states. rev-vdW-DF2's also tested for a magnet, and the other methods have spin only where it found one. Free molecules and solids were relaxed in rev-vdW-DF2 too, in cells and meshes of their own, and each method has one cutoff for them and the slab. Atoms count as bonded within 1.22 times the sum of their covalent radii plus 0.1 Å, and hollows of different stacking aren't told apart. Wavenumbers are with the slab held still, so by the reduced mass the stretch of a bond to one of its atoms is too low, by up to about half where that atom is much the lighter.", "search": "The learned potential PET-MAD relaxed 40 starts, which were made by docking it at random sites. It then tried 16 changes to the lowest. Another learned potential relaxed 48 more starts. DFT relaxed 2 of the proposed structures.", "known_errors": ["Against 9 binding energies of H, O and small molecules on Ru, Rh and Ir, derived from measurements, the mean absolute error was 0.33 eV (29% of the mean size) in rev-vdW-DF2, 0.49 (43%) in r²SCAN+rVV10, 0.33 (29%) in optB88-vdW and 0.29 (25%) in RPBE. In rev-vdW-DF2, all of them were too strong. RPBE's error is mostly that of NH₃ and two alkanes, which it binds too weakly or not at all. In rev-vdW-DF2, 7 differences between them of over 0.2 eV (0.61 on average) were 25% off, and 100% had the right sign. So rev-vdW-DF2 missed our pass mark (0.2 eV and 25%, with differences under 50% off and 85% right in sign). Trends between faces are barely tested. No measured case had a halogen, a precursor or a large ligand, or was on Mo or a compound.", "A random 75 early fragments were searched again, about three times as hard and from another seed. In rev-vdW-DF2 that found a state over 0.1 eV lower (3% of a mean formation energy) in 6 of them, by at most 0.8 eV. The larger ones among them had had about 50 to 65 starts on PET-MAD, where later ones have 112."], "first_starts_that_became_something_else_on_PET-MAD": {"Br* + Si*": 6}, "formation_energy_eV": {"reaction": "SiH4(g) + HBr(g) → SiBr* + 2.5 H2(g)", "rev-vdW-DF2": -1.6, "r²SCAN+rVV10": -1.63, "optB88-vdW": -1.48, "RPBE": -1.14, "range": "0.49 eV, 34% of their mean size (0.15 eV without RPBE)", "signs": "agree"}, "in_rev-vdW-DF2": {"bonded": "Si to 4 Si and 2 Ti", "bonds_to_the_slab_Å": {"Si1–Si(s)": [2.51, 2.51, 2.78, 2.79], "Si1–Ti(s)": [2.68, 2.68]}, "own_bonds_Å": {"Si1–Br2": 2.26}, "bader_charge_e": -0.28, "bader_charges_e": {"Si1": 0.35, "Br2": -0.63}, "work_function_eV": {"clean": 4.95, "with_it": 4.99}, "d_band_centre_of_the_bonded_atoms_when_clean_eV": 1.01, "largest_move_of_a_slab_atom_Å": 0.18, "wavenumbers_cm-1": "39 41 117 143 240 417", "poses_and_their_eV_above_it_on_the_structures_mesh": [["Si to 4 Si and 2 Ti", 0.0], ["Si to 2 Si and 1 Ti", 0.24]], "structure_Å": "Si1 0.00 0.00 0.65; Br2 0.12 0.14 2.91; Si(s) -0.53 -0.61 -2.01; Ti(s) -0.67 1.92 -1.10; Ti(s) 2.00 -0.39 -1.10; Si(s) -2.30 -0.09 -0.36; Si(s) 0.24 -2.28 -0.36; Si(s) 1.78 2.05 0.06"}, "run_times": ["a search for a fragment's poses with the learned potential PET-MAD (92 atoms): 157 s on 16 vCPUs (Intel Xeon).", "relaxations with a learned potential, and not DFT (92 atoms): 3 s on one shared H100.", "rev-vdW-DF2 relaxation of a slab, 3 runs (90 to 92 atoms): 52 to 119 s each on 16 vCPUs (Intel Xeon).", "rev-vdW-DF2 single point on a slab, with a search for lower electronic states, 3 runs (90 to 92 atoms): 31 to 283 s each on 16 vCPUs (AMD EPYC, Intel Xeon).", "r²SCAN+rVV10 single point on a slab, with a search for lower electronic states, 2 runs (90 to 92 atoms): 119 to 318 s each on 16 vCPUs (AMD EPYC, Intel Xeon).", "optB88-vdW single point on a slab, with a search for lower electronic states, 2 runs (90 to 92 atoms): 33 to 73 s each on 16 vCPUs (AMD EPYC, Intel Xeon).", "RPBE single point on a slab, with a search for lower electronic states, 2 runs (90 to 92 atoms): 39 to 44 s each on 16 vCPUs (AMD EPYC).", "rev-vdW-DF2 force constants of an adsorbate by finite differences in the DFT code (92 atoms): 156 s on 16 vCPUs (Intel Xeon)."]}